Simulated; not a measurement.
{"formula": "Y6AlSe3S2", "space_group": "C2/m", "property": "Bader charges", "method": {"name": "r²SCAN, with Bader's analysis of the density", "program": "our DFT code", "known_error": "In our tests on over 100 crystals, our DFT code's and VASP's mean charges of an element differed by 0.01 e in the median, and by about 0.3 e at most, in perchlorates, where our DFT code's match a calculation with all the electrons."}, "notes": ["Sites are numbered by element in the order of the structure's list, and are given only where an element's atoms differ by 0.05 e or more.", "A Bader charge is not an oxidation state: in a salt it's usually smaller, and in an alloy it also counts how the atoms share the space.", "Our own script averages the atoms' charges, and gives any maximum of the density on a bond between two like atoms of a non-metal or metalloid to those atoms.", "Electrons between the atoms, as in an electride, count as an atom's unless the density has a maximum there."], "structure": {"cell": {"a": 17.838, "b": 3.969, "c": 8.264, "beta": 104.25}, "sites": [["Y", "4i", 0.1642, 0, 0.0934], ["Y", "4i", 0.1707, 0, 0.5713], ["Y", "4i", 0.4966, 0, 0.7488], ["Al", "2a", 0, 0, 0], ["Se", "2c", 0, 0, 0.5], ["Se", "4i", 0.3315, 0, 0.1711], ["S", "4i", 0.3306, 0, 0.663]], "relaxed_in": "r²SCAN", "starting_structure": "a calculated one from the Alexandria database"}, "values": {"mean_charges_e": {"Y": 1.67, "Al": -1.92, "Se": -1.56, "S": -1.72}, "charges_of_unlike_sites_e": {"Y1": 1.67, "Y2": 1.76, "Y3": 1.58}, "mean_basin_volumes_Å3": {"Y": 16.3, "Al": 33.8, "Se": 31.8, "S": 28.1}}, "ground_state": {"method": "r²SCAN", "program": "our DFT code", "energy_above_hull_meV_per_atom": 46, "magnetic_order": "none"}, "run_times": {"this_property": ["Our DFT code, r²SCAN single point with Bader charges (12 atoms, 405 k-points): 17 s on 16 vCPUs (AMD EPYC)."]}}